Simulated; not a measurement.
{"formula": "Sc2AgGa2", "space_group": "P4/mbm", "property": "Bader charges", "method": {"name": "r²SCAN, with Bader's analysis of the density", "program": "our DFT code", "known_error": "In our tests on over 100 crystals, our DFT code's and VASP's mean charges of an element differed by 0.01 e in the median, and by about 0.3 e at most, in perchlorates, where our DFT code's match a calculation with all the electrons."}, "notes": ["A Bader charge is not an oxidation state: in a salt it's usually smaller, and in an alloy it also counts how the atoms share the space.", "Our own script averages the atoms' charges, and gives any maximum of the density on a bond between two like atoms of a non-metal or metalloid to those atoms.", "Electrons between the atoms, as in an electride, count as an atom's unless the density has a maximum there."], "structure": {"cell": {"a": 6.753, "c": 4.134}, "sites": [["Sc", "4g", 0.1676, 0.6676, 0], ["Ag", "2b", 0, 0, 0.5], ["Ga", "4h", 0.3669, 0.8669, 0.5]], "relaxed_in": "r²SCAN", "starting_structure": "a calculated one from the Open Quantum Materials Database"}, "values": {"mean_charges_e": {"Sc": 1.5, "Ag": -0.93, "Ga": -1.03}, "mean_basin_volumes_Å3": {"Sc": 12.4, "Ag": 25.0, "Ga": 22.3}}, "ground_state": {"method": "r²SCAN", "program": "our DFT code", "energy_above_hull_meV_per_atom": 0, "magnetic_order": "none"}, "run_times": {"this_property": ["Our DFT code, r²SCAN single point with Bader charges (10 atoms, 504 k-points): 27 s on 4 vCPUs (AMD EPYC)."]}}